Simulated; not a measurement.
{"series": "decomposition of an adsorbed fragment, as the reaction changes (crystal: Si; face: (001)-2×1; cover of the other sites: none; other atom's group: Cl; strain: strained by +1.5% in its plane; at the two atoms of one dimer (Si–SiH₂Cl and Si–Cl))", "what_changes": "the reaction", "about": "These values are gathered from the members' own records, and the series may have further members that aren't given here. A pair of members is compared in the methods that have both. The methods disagree on it if two put it in opposite orders, each by more than any stated margin, and it's otherwise too close to tell if one is within that margin. Signs are counted likewise. A percentage is null where the mean size is within the margin. Agreement between methods doesn't show that they're right.", "quantities": [{"quantity": "the barrier from the lowest earlier minimum on the surface to the saddle, in eV", "methods_and_checks": ["Plane-wave PAW DFT on slabs in the DFT code, with no zero-point terms. A learned potential proposed the structures, r²SCAN+rVV10 converged them, and any other method is a single point on those. This sort of step missed our check against measurements. Against a barrier that we estimated from the measured lifetime of SiH₃ on Si(001) and an assumed prefactor, with zero-point terms added and the lowest of our mechanisms, r²SCAN+rVV10 was 0.34 eV too low (36% of its size). On the same structures the error was 0.34 eV (37%) in HSE06-D3(BJ), 0.53 eV (56%) in rev-vdW-DF2, 0.40 eV (43%) in RPBE. RPBE has no dispersion term, so can put a state that dispersion binds, as it does a large adsorbed molecule, far too high. The methods' agreement is therefore also counted without it."], "members": [{"member": "SiH₂Cl* → SiHCl* + H*", "note": "Its own record lists a doubt. In one of its states a bare dimer is flat, and the methods disagree on what that costs.", "r²SCAN+rVV10": 0.96, "HSE06-D3(BJ)": 1.14, "rev-vdW-DF2": 1.22, "RPBE": 1.13}, {"member": "SiH₂Cl* → SiH₂* + Cl*", "note": "Its own record lists a doubt.", "r²SCAN+rVV10": 0.67, "HSE06-D3(BJ)": 0.69, "rev-vdW-DF2": 0.58, "RPBE": 0.78}], "agreement": {"margin": 0.03, "all methods but RPBE": {"on_each_member's_sign": {"agree": 2, "disagree": 0}, "on_each_pair's_order": {"agree": 1, "disagree": 0}}, "all methods": {"on_each_member's_sign": {"agree": 2, "disagree": 0}, "on_each_pair's_order": {"agree": 1, "disagree": 0}}, "HSE06-D3(BJ) against r²SCAN+rVV10": {"on_each_member's_sign": {"agree": 2, "disagree": 0}, "on_each_pair's_order": {"agree": 1, "disagree": 0}, "mean_difference": 0.1, "mean_absolute_difference_as_percent_of_the_mean_size": 12.3, "mean_absolute_difference_in_changes_between_members_as_percent_of_their_mean_size": 55.2}, "rev-vdW-DF2 against r²SCAN+rVV10": {"on_each_member's_sign": {"agree": 2, "disagree": 0}, "on_each_pair's_order": {"agree": 1, "disagree": 0}, "mean_difference": 0.085, "mean_absolute_difference_as_percent_of_the_mean_size": 21.5, "mean_absolute_difference_in_changes_between_members_as_percent_of_their_mean_size": 120.7}, "RPBE against r²SCAN+rVV10": {"on_each_member's_sign": {"agree": 2, "disagree": 0}, "on_each_pair's_order": {"agree": 1, "disagree": 0}, "mean_difference": 0.14, "mean_absolute_difference_as_percent_of_the_mean_size": 17.2, "mean_absolute_difference_in_changes_between_members_as_percent_of_their_mean_size": 20.7}}}, {"quantity": "the largest rise on the whole way from the reactants to the products, any desorption included, in eV", "methods_and_checks": ["Plane-wave PAW DFT on slabs in the DFT code, with no zero-point terms. A learned potential proposed the structures, r²SCAN+rVV10 converged them, and any other method is a single point on those. This sort of step missed our check against measurements. Against a barrier that we estimated from the measured lifetime of SiH₃ on Si(001) and an assumed prefactor, with zero-point terms added and the lowest of our mechanisms, r²SCAN+rVV10 was 0.34 eV too low (36% of its size). On the same structures the error was 0.34 eV (37%) in HSE06-D3(BJ), 0.53 eV (56%) in rev-vdW-DF2, 0.40 eV (43%) in RPBE. RPBE has no dispersion term, so can put a state that dispersion binds, as it does a large adsorbed molecule, far too high. The methods' agreement is therefore also counted without it."], "members": [{"member": "SiH₂Cl* → SiHCl* + H*", "note": "Its own record lists a doubt. In one of its states a bare dimer is flat, and the methods disagree on what that costs.", "r²SCAN+rVV10": 0.96, "HSE06-D3(BJ)": 1.14, "rev-vdW-DF2": 1.22, "RPBE": 1.13}, {"member": "SiH₂Cl* → SiH₂* + Cl*", "note": "Its own record lists a doubt.", "r²SCAN+rVV10": 0.67, "HSE06-D3(BJ)": 0.69, "rev-vdW-DF2": 0.58, "RPBE": 0.78}], "agreement": {"margin": 0.03, "all methods but RPBE": {"on_each_member's_sign": {"agree": 2, "disagree": 0}, "on_each_pair's_order": {"agree": 1, "disagree": 0}}, "all methods": {"on_each_member's_sign": {"agree": 2, "disagree": 0}, "on_each_pair's_order": {"agree": 1, "disagree": 0}}, "HSE06-D3(BJ) against r²SCAN+rVV10": {"on_each_member's_sign": {"agree": 2, "disagree": 0}, "on_each_pair's_order": {"agree": 1, "disagree": 0}, "mean_difference": 0.1, "mean_absolute_difference_as_percent_of_the_mean_size": 12.3, "mean_absolute_difference_in_changes_between_members_as_percent_of_their_mean_size": 55.2}, "rev-vdW-DF2 against r²SCAN+rVV10": {"on_each_member's_sign": {"agree": 2, "disagree": 0}, "on_each_pair's_order": {"agree": 1, "disagree": 0}, "mean_difference": 0.085, "mean_absolute_difference_as_percent_of_the_mean_size": 21.5, "mean_absolute_difference_in_changes_between_members_as_percent_of_their_mean_size": 120.7}, "RPBE against r²SCAN+rVV10": {"on_each_member's_sign": {"agree": 2, "disagree": 0}, "on_each_pair's_order": {"agree": 1, "disagree": 0}, "mean_difference": 0.14, "mean_absolute_difference_as_percent_of_the_mean_size": 17.2, "mean_absolute_difference_in_changes_between_members_as_percent_of_their_mean_size": 20.7}}}, {"quantity": "the reaction energy, in eV", "methods_and_checks": ["Plane-wave PAW DFT on slabs in the DFT code, with no zero-point terms. A learned potential proposed the structures, r²SCAN+rVV10 converged them, and any other method is a single point on those. This sort of step missed our check against measurements. Against a barrier that we estimated from the measured lifetime of SiH₃ on Si(001) and an assumed prefactor, with zero-point terms added and the lowest of our mechanisms, r²SCAN+rVV10 was 0.34 eV too low (36% of its size). On the same structures the error was 0.34 eV (37%) in HSE06-D3(BJ), 0.53 eV (56%) in rev-vdW-DF2, 0.40 eV (43%) in RPBE. RPBE has no dispersion term, so can put a state that dispersion binds, as it does a large adsorbed molecule, far too high. The methods' agreement is therefore also counted without it."], "members": [{"member": "SiH₂Cl* → SiHCl* + H*", "note": "Its own record lists a doubt. In one of its states a bare dimer is flat, and the methods disagree on what that costs.", "r²SCAN+rVV10": -0.86, "HSE06-D3(BJ)": -0.76, "rev-vdW-DF2": -0.72, "RPBE": -0.8}, {"member": "SiH₂Cl* → SiH₂* + Cl*", "note": "Its own record lists a doubt.", "r²SCAN+rVV10": -0.76, "HSE06-D3(BJ)": -0.69, "rev-vdW-DF2": -0.65, "RPBE": -0.65}], "agreement": {"margin": 0.03, "all methods but RPBE": {"on_each_member's_sign": {"agree": 2, "disagree": 0}, "on_each_pair's_order": {"agree": 1, "disagree": 0}}, "all methods": {"on_each_member's_sign": {"agree": 2, "disagree": 0}, "on_each_pair's_order": {"agree": 1, "disagree": 0}}, "HSE06-D3(BJ) against r²SCAN+rVV10": {"on_each_member's_sign": {"agree": 2, "disagree": 0}, "on_each_pair's_order": {"agree": 1, "disagree": 0}, "mean_difference": 0.085, "mean_absolute_difference_as_percent_of_the_mean_size": 10.5, "mean_absolute_difference_in_changes_between_members_as_percent_of_their_mean_size": 30.0}, "rev-vdW-DF2 against r²SCAN+rVV10": {"on_each_member's_sign": {"agree": 2, "disagree": 0}, "on_each_pair's_order": {"agree": 1, "disagree": 0}, "mean_difference": 0.125, "mean_absolute_difference_as_percent_of_the_mean_size": 15.4, "mean_absolute_difference_in_changes_between_members_as_percent_of_their_mean_size": 30.0}, "RPBE against r²SCAN+rVV10": {"on_each_member's_sign": {"agree": 2, "disagree": 0}, "on_each_pair's_order": {"agree": 1, "disagree": 0}, "mean_difference": 0.085, "mean_absolute_difference_as_percent_of_the_mean_size": 10.5, "mean_absolute_difference_in_changes_between_members_as_percent_of_their_mean_size": 50.0}}}]}